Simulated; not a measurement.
{"formula": "ZnBeTe2", "space_group": "Cm", "property": "orbital make-up of the electronic states", "method": {"name": "r²SCAN+rVV10, with Löwdin's projections of the states", "program": "our DFT code", "known_error": "In our tests on 61 crystals, our DFT code and VASP agreed within 0.05 eV on a centre and 1 point on a share nine times in ten, but another choice of orbitals often changes a share by 10 to 60% of itself, and typically moves a centre by 0.1 eV, or by 0.3 for an early metal's d and 0.7 for a metal's p."}, "notes": ["Our DFT code projects the states on free atoms' orbitals, made orthogonal by Löwdin's method, and our own script averages over energy, so counts and shares are approximate.", "A shell's centre is the mean energy of the middle 80% of its filled states, over all its element's atoms, and its marks are the means around their 10% and 90% points. Its count includes its share of the bonds, so a formally empty shell has one too.", "In our tests against measurement (in arXiv:1505.05245 and arXiv:2007.11150), r²SCAN put the d states of Zn and Cd 1.6 to 3.2 eV too high.", "Energies are from the valence-band top, and states are counted down to −17 eV. A shell may have gaps between its marks, so its centre is a mean and needn't be a level. Weight in a distant band can pull a mark far out, and the centre too.", "The shares of the highest filled and the lowest empty state are means over any states that are degenerate with them. Those within 0.3 eV can differ, since a flatter band nearby can outweigh that state.", "These states are calculated without spin–orbit coupling, which would split Te 5p.", "The remaining notes are on the crystal's structure and ground state.", "The gap in r²SCAN+rVV10 is typically 20 to 30% too narrow, by our tests.", "With spin–orbit coupling a gap in r²SCAN+rVV10 is usually too narrow, so it needn't be nearer the real one than the gap without."], "caution": "Some of these results are doubtful; see the notes after them.", "structure": {"cell": {"a": 13.708, "b": 4.135, "c": 7.194, "beta": 99.76}, "sites": [["Zn", "2a", 0, 0, 0], ["Zn", "2a", 0.2452, 0, 0.7389], ["Be", "2a", 0.4945, 0, 0.4875], ["Be", "2a", 0.7491, 0, 0.249], ["Te", "2a", 0.1941, 0, 0.074], ["Te", "2a", 0.439, 0, 0.7916], ["Te", "2a", 0.6757, 0, 0.5368], ["Te", "2a", 0.9306, 0, 0.3193]], "relaxed_in": "r²SCAN+rVV10", "starting_structure": "a calculated one from the Alexandria database"}, "values": {"filled_shells": {"Zn 3d": {"electrons_per_atom": 10.0, "centre_eV": -7.0, "lower_mark_eV": -7.1, "upper_mark_eV": -6.8}, "Te 5s": {"electrons_per_atom": 1.6, "centre_eV": -11.31, "lower_mark_eV": -12.0, "upper_mark_eV": -8.4}, "Te 5p": {"electrons_per_atom": 4.6, "centre_eV": -2.73, "lower_mark_eV": -5.2, "upper_mark_eV": -1.0}}, "shares_within_0.3_eV_of_the_valence_band_top_percent": {"Te 5p": 91, "Zn 3d": 3, "the rest": 7}, "shares_within_0.3_eV_of_the_conduction_band_bottom_percent": {"Te 5p": 15, "Te 5s": 6, "the rest": 78}, "shares_of_the_highest_filled_state_percent": {"Te 5p": 93, "Zn 3d": 3, "the rest": 4}, "shares_of_the_lowest_empty_state_percent": {"Te 5p": 17, "Te 5s": 5, "the rest": 78}}, "ground_state": {"method": "r²SCAN+rVV10", "program": "our DFT code", "energy_above_hull_meV_per_atom": 12, "magnetic_order": "none"}, "notes_on_the_results": {"notes": ["The rest of the states lies in shells that aren't named, such as most elements' outer s, or in no orbital, as between the atoms. At the conduction-band bottom it is so large that the named shells are a poor description. Most metals' empty p shells aren't projected on, so their neighbours' counts and shares take in part of that weight."]}, "run_times": {"this_property": ["Our DFT code, r²SCAN+rVV10 single point with density of states (8 atoms, 196 k-points, 1,568-point k-mesh for the density of states): 52 s on 16 vCPUs (AMD EPYC)."]}}